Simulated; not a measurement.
{"formula": "Mg2SiO4", "space_group": "Imma", "property": "point defect", "of": {"defect": "Tb on Mg's site", "site": ["Mg", "4e", 0, 0.25, 0.0289]}, "method": {"name": "HSE06 supercell at one k-point, with the atoms held where r²SCAN left them after a search in PBEsol, and corrected for its size, with the 4f electrons of Tb held in the core, as many as Tb³⁺ has", "program": "VASP 6.6.1, with our DFT code for the band gap and the permittivities, and pydefect 0.10.1 for the correction", "known_error": "This sort of defect wasn't checked systematically, but donors' levels deeper than 0.1 eV were 0.3 eV from measured ones on average, and anion vacancies' 0.5 eV; any level at which the 4f shell of Tb gains or loses an electron is missing, and so is any charge that needs one."}, "notes": ["This Tb has its usual valence at a charge of +1, so at −1 the last electrons may be trapped on the host's atoms beside it. Only the nearest neighbours are listed, so longer bonds may be left out.", "The remaining notes are on the crystal's structure and ground state.", "The measured crystal that matches it was made under high pressure, and may be only metastable at normal pressure.", "A real form can lie above another if it is made at high pressure or temperature. DFT can also misrank two forms, as r²SCAN puts rutile above anatase, and hcp Co above bcc.", "The gap in r²SCAN is typically 20 to 30% too narrow, by our tests."], "caution": "Some of these results are doubtful; see the notes after them.", "values": {"host_band_gap_eV": 6.63, "stable_charges": null, "transition_levels": [{"charges": "+1/-1", "above_valence_band_eV": null, "below_conduction_band_eV": null}]}, "structure": {"cell": {"a": 5.7, "b": 11.439, "c": 8.248}, "sites": [["Mg", "4a", 0, 0, 0], ["Mg", "4e", 0, 0.25, 0.0289], ["Mg", "8g", 0.25, 0.6275, 0.25], ["Si", "8h", 0, 0.1198, 0.3831], ["O", "4e", 0, 0.25, 0.2828], ["O", "4e", 0, 0.25, 0.7826], ["O", "8h", 0, 0.0098, 0.2553], ["O", "16j", 0.239, 0.1227, 0.4926]], "relaxed_in": "r²SCAN", "starting_structure": "a measured one from the Crystallography Open Database"}, "ground_state": {"method": "r²SCAN", "program": "our DFT code", "energy_above_hull_meV_per_atom": 38, "magnetic_order": "none"}, "notes_on_the_results": {"notes": ["Charges from +1 to −1 were calculated, in a supercell of 112 atoms whose images lie 10.0 Å apart. There, at one mean-value k-point, away from Γ, VASP relaxed eleven defect structures with PBEsol, and then, with r²SCAN, the best at each charge that the defect held. A relaxation stops, often at its first step in the second functional, once it is predicted to gain under 4 meV more in the first or 8 meV in the second, and that gain is counted. One that runs out of steps may have up to 50 meV left. The size correction (after Kumagai and Oba) uses a static permittivity of 7.4 to 7.9 by axis. Of three sites it is on the one that is lowest at a charge of +1, by 0.09 and 0.64 eV in PBEsol. Its other charges were started only there, and on another site its levels may differ.", "VASP then ran HSE06 on three of the defect's structures and on the perfect cell, with the atoms held. Those are the states that were stable in r²SCAN or might become so, and the hybrid hasn't tested any other charge. The valence-band top is the perfect cell's highest level, moved by r²SCAN's step from its k-point to the true top, and the gap of 6.6 eV is HSE06's by our DFT code.", "As the Fermi level rises through the gap, the defect's charge seems to go from +1 to −1. (+1/−1) isn't settled: at a charge of 0, the study in r²SCAN, with self-interaction taken out, traps its electron, and the hybrid binds it less than that study does, and by under 0.6 eV if at all, on a structure from that study. Whatever that state's energy, the charges +1 and −1 cross 6.19 eV above the valence-band top and 0.44 eV below the conduction-band bottom, so the donor level is at least that deep. The charge of −1 may not be stable at all, since the state at a charge of 0 may lie lower.", "Counting from the valence-band top, the study from r²SCAN's energies, in the same gap, has (+1/0) at 5.54 eV. That study's energy at a charge of 0 isn't plain r²SCAN's, whose self-interaction tends to spread a carrier. The trapped electron's energy is taken from its orbital, as calculated in the same structure without that carrier. Not all of that study's levels are settled.", "At a charge of +1, it has 6 O at 2.20 to 2.23 Å, where Mg had 6 O at 2.03 to 2.09 Å. At a charge of −1, it has 6 O at 2.13 to 2.38 Å, where Mg had 6 O at 2.03 to 2.09 Å, and lies 0.3 Å off the site.", "With self-interaction taken out, the study in r²SCAN traps an electron 1.09 eV from the conduction-band bottom, at a charge of 0. Methods can differ by half an eV or more on such a carrier, even on one structure.", "The 4f electrons of Tb are held in the core, so any band edge, level or trapping that they would bring is left out. At a charge of −1 the extra electrons spread widely from each of the search's usual starting structures that settled in PBEsol, whose conduction band lies too low. So four distorted starting structures were relaxed again at a k-point where that band lies 0.89 eV higher. The lowest structure that kept those electrons localised was relaxed in r²SCAN at the usual k-point, and kept them there too.", "These further numbers aren't settled. A state at a charge of 0 isn't counted, since a carrier is bound less than in r²SCAN with its self-interaction taken out. If it is counted, then by HSE06's own states, at +1, 0 and −1, the metastable (+1/0) lies 0.30 eV below the conduction-band bottom.", "No starting structure put a second electron into the first one's distortion, so a state with two may lie lower than any here, which would deepen its level or add one.", "HSE06 often makes so wide a gap too narrow, by a few tenths of an eV or, in the widest, by over 2 eV, so levels may lie further from one edge or both than is given, and one just inside the true gap may be missed.", "The remaining notes are on the crystal's structure and ground state.", "The crystal lies 38 meV per atom above another structure of this formula, a measured one (COD 9014297) in space group Pnma."]}, "run_times": {"this_property": ["Our DFT code, r²SCAN single point (28 atoms, 32 k-points): 9 s on 4 vCPUs (Intel Xeon 6975P-C).", "Our DFT code, HSE06 single point (28 atoms, 32 k-points): 71 s on 16 vCPUs (AMD EPYC).", "Our DFT code, r²SCAN single point with band energies (28 atoms, 75 k-points, bands at 4 k-points): 12 s on 4 vCPUs (Intel Xeon 6975P-C).", "Our DFT code, r²SCAN DFPT Γ-point phonons, permittivity and Born charges with their ground state (28 atoms, 32 k-points, further k-points of its own for the field's response): 82 s on 4 vCPUs (AMD EPYC 9R05).", "pydefect, finite-size charge corrections, 20 runs: 2 to 4 s each on 4 vCPUs (Intel Xeon), summing to 44 s.", "Its runs, timed or not, include those on the perfect crystal, and the semilocal search for the defect's structures."]}}